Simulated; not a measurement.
{"film": "amorphous InGaZnO₄ (cooled at 3 K/ps)", "defect": "one H in an oxygen vacancy", "method": "Plane-wave PAW DFT in VASP 6.6.1, with the potentials In_d, Ga_d_GW, Zn, O and H, at 450 eV, in a periodic amorphous cell of about 72 metal atoms, made self-consistent at the one k-point (¼, ¼, ¼). Each run begins with a rough one in PBEsol, which in a charged cell gives a BRMIX warning, as it starts from neutral atoms. Every run is a single point at a structure that r²SCAN relaxed in our DFT code, in a cell that a learned potential had quenched. A defect's structure is a minimum from a search about one site. It needn't be the lowest there, nor its charge the stable one. The cell has one defect for about 100 O, and a uniform background cancels any charge. Its O are matched to the perfect film's by the least movement, which also names any vacant site, and a distance from the defect is from the nearest of that site and its H. r²SCAN and LAK are meta-GGAs, and HSE06 is a screened hybrid. A shift is a core electron's binding energy, as XPS sees it, less its element's mean in the perfect cell. An initial-state shift has no hole, and is that of the depth of r²SCAN's 1s level, for the metals too. A shift with the hole comes from the cost in total energy of taking an electron from one atom's O 1s, In 3d, Ga 2p or Zn 2p shell and out of the cell, while the valence electrons relax, without spin, and the atoms and the other core electrons are held. That cost less the 1s level's depth is set against its mean over eight O, or two atoms of that metal, drawn at random from the perfect cell, and the difference is added to the initial-state shift. A defect's cell is aligned with the perfect one on the levels of the half of the atoms that lie furthest from the defect. The atoms described are any hydroxyl's O, the nearest metal to any H on metal and, where electrons are trapped, the nearby metal or pair of metals whose spheres gain most s electrons in r²SCAN. Beside an H, those must also match the metals that hold the electrons in our DFT code. If that leaves no O or no metal, the most changed one is added, which is that within 4 Å whose 1s level the defect moves most, up or down. In, Ga and Zn count as bonded to O within 2.65, 2.35 and 2.5 Å, and to H within 2.45, 2.2 and 2.25, and H to O within 1.3.", "film's_making": "The film is modelled by 8 cubic, periodic and stoichiometric cells of 168 atoms, with no surface and no hydrogen of their own. A learned potential cooled each from a melt, at 3 K/ps from 1,900 to 700 K, at no pressure. r²SCAN relaxed the cells to zero pressure, though a cube keeps a shear stress of about 1 GPa, and aged them: it put a vacancy (neutral, and +2) or a proton at each O, or a hydride beside each metal atom, relaxed, undid that and relaxed again, and kept any form that was over 0.04 eV lower with no O–O or metal–metal bond. A wider search can still find lower ones. A sputtered or ALD film isn't made so, and its structure may differ.", "known_errors": "An initial-state shift can have the wrong sign beside a defect: in our first 450 or so defects, r²SCAN's hole added 0.4 to 1.0 eV at a hydroxyl, and took 0.3 to 1.0 eV from a metal with trapped electrons, 0.2 ± 0.1 from a hydride's metal and 0.1 ± 0.2 from an O beside a vacancy. Beside a charged defect that was alone, with no free carriers, the shifts would be roughly 0.2 eV higher for each positive charge and lower for each negative one, which can be 100% of them, and that isn't added. The few drawn atoms leave the zero of the shifts with a hole unsure by about 0.04 eV, or 8% of a shift of 0.5 eV. In five defects' cells, a cutoff of 600 eV or four k-points moved r²SCAN's shifts by at most 0.01 eV, or 2% of their mean size. Between gases, such shifts were within about 5% of those of PySCF with all electrons, though each metal had only two or three gases. No larger cell was tried, and no second code has repeated a film.", "lab_check": "Against hydroxyls' measured O 1s shifts in eight crystalline hydroxides and oxyhydroxides, r²SCAN's were 14% (0.16 eV) off on average, mostly too small, which passes our bar of 25%. LAK's and HSE06's were 12% off. In amorphous InGaZnO₄, ZnGa₂O₄ and ZnAl₂O₄, seven separations of O 1s from a metal's line, less the same in that metal's own oxide, were 92% (0.23 eV) off in r²SCAN, which misses that bar, though the sources themselves scatter by 0.1 to 0.3 eV. The shifts of metal–metal bonds in GaSe and InSe had the right sign and were 33% too small, but are too few for a test. No shift at a vacancy or a hydride was checked.", "series": "XPS shifts: single H atoms in oxygen vacancies in amorphous InGaZnO₄ (cooled at 3 K/ps)", "cell": {"name": "cell 1, site 120, from a later search", "atoms_with_no_defect": "In24 Ga24 Zn24 O96", "side_Å": 12.86, "film's_density_g/cm³": 5.88}, "charge": "−1", "hydrogen_is": "H on metal", "metals_about_the_vacant_site_in_the_perfect_film": "InGaZn2", "atoms_within_4_Å_of_the_defect_or_described_below,_by_their_numbers_in_this_cell,_xyz_in_Å": "the vacant site: -1.97 0.91 0.49; H 167: 0.00 0.00 0.00; Ga 40: -2.49 -0.61 -0.19; Zn 59: -2.67 0.35 2.02; Zn 62: 1.67 -0.54 -0.49; In 11: 0.24 1.32 1.39; Zn 70: -1.55 2.44 -1.19; O 117: 2.20 1.12 0.58; O 156: -0.82 0.97 -2.21; O 86: -0.64 -0.11 2.59; Ga 27: -0.48 -0.78 -2.59; O 103: 1.75 -1.83 1.06; O 119: -1.63 -1.70 -1.49; O 134: -0.17 3.03 0.14; O 80: -3.44 2.84 -0.96; O 132: 1.28 -1.26 -2.23; Zn 66: -4.67 1.32 -0.45; O 135: -2.35 3.49 1.95; O 107: -2.00 -2.12 1.00; In 14: -0.02 -2.11 2.25; O 108: -4.26 -0.57 -1.08; O 165: -4.92 2.31 1.19; Ga 28: -3.72 3.78 0.69; Zn 71: 1.91 2.78 -0.35; O 150: -2.59 1.40 3.81; O 88: -3.90 -0.87 2.93; In 1: -1.14 -3.44 -0.35; In 20: 3.45 -0.61 1.67; Ga 30: -0.86 4.63 0.92; O 140: 3.91 -0.68 -0.41", "about_this_form": ["A wider search in r²SCAN has since found a lower form at this site and charge.", "Its H is bonded as at charge +1, and metals nearby trap the two further electrons. Except in Ga-rich films with no In, such forms nearly always lie over their site's form at +1 in HSE06, even with the Fermi level at the conduction edge."], "atoms": [{"line": "O 1s of atom 86", "is": "the most changed O within 4 Å", "neighbours_(and_how_many_O_each_metal_has)": "Zn at 1.92 Å (4 O), In at 2.07 Å (4 O), In at 2.12 Å (6 O), Zn at 2.16 Å (3 O)", "from_the_defect_Å": 2.67, "in_the_perfect_film": "Zn at 1.89 Å (4 O), In at 2.04 Å (6 O), In at 2.04 Å (5 O)", "moved_from_there_Å": 0.37, "initial-state_shift_in_r²SCAN_eV": 0.17, "of_which_the_change_from_the_perfect_film_eV": 0.64, "shift_with_the_hole_eV": {"r²SCAN": -0.08, "LAK": -0.1, "HSE06": -0.07}}, {"line": "Zn 2p of atom 62", "is": "the nearest metal to an H on metal", "neighbours": "O at 1.93, 2.02, 2.04 and 2.25 Å; H at 1.82 Å; nearest metal In at 2.80 Å", "from_the_defect_Å": 1.82, "in_the_perfect_film": "O at 1.89, 1.90, 2.03 and 2.06 Å; nearest metal In at 2.89 Å", "moved_from_there_Å": 0.27, "initial-state_shift_in_r²SCAN_eV": 0.27, "of_which_the_change_from_the_perfect_film_eV": 0.13, "shift_with_the_hole_eV": {"r²SCAN": -0.05, "LAK": -0.08, "HSE06": -0.08}}, {"line": "Ga 2p of atom 40", "is": "a metal with a share of the trapped electrons", "neighbours": "O at 1.90, 1.98 and 1.98 Å; nearest metal Zn at 2.42 Å", "from_the_defect_Å": 1.75, "in_the_perfect_film": "O at 1.84, 1.85, 1.85 and 1.87 Å; nearest metal Zn at 2.96 Å", "moved_from_there_Å": 0.17, "s_electrons_gained_in_r²SCAN": 0.14, "initial-state_shift_in_r²SCAN_eV": 0.22, "of_which_the_change_from_the_perfect_film_eV": 0.06, "shift_with_the_hole_eV": {"r²SCAN": -0.33, "LAK": -0.33, "HSE06": -0.33}}, {"line": "Zn 2p of atom 59", "is": "a metal with a share of the trapped electrons", "neighbours": "O at 1.96, 2.07 and 2.16 Å; nearest metal Ga at 2.42 Å", "from_the_defect_Å": 1.78, "in_the_perfect_film": "O at 1.97, 1.97, 2.04 and 2.07 Å; nearest metal In at 2.89 Å", "moved_from_there_Å": 0.85, "s_electrons_gained_in_r²SCAN": 0.08, "initial-state_shift_in_r²SCAN_eV": 0.73, "of_which_the_change_from_the_perfect_film_eV": 0.42, "shift_with_the_hole_eV": {"r²SCAN": 0.0, "LAK": -0.04, "HSE06": -0.05}}], "other_atoms_within_4_Å": {"columns": "the atom (and its neighbours), its distance from the defect in Å, its initial-state shift in r²SCAN, and the change in that from the perfect film, in eV", "rows": ["In 11 (4 O and 1 H, was 5 O) 1.93 0.11 0.35", "Zn 70 (4 O, was 5 O) 2.31 0.23 0.29", "O 117 (In2Zn2, was InZn2) 2.53 -0.20 0.07", "O 156 (InGaZn) 2.54 -0.44 -0.18", "Ga 27 (4 O) 2.75 -0.46 -0.13", "O 103 (In2Zn2) 2.75 -0.03 -0.16", "O 119 (InGa2) 2.78 0.08 -0.14", "O 134 (InGaZn2) 2.80 0.54 0.23", "O 80 (InGaZn2) 2.83 0.09 -0.03", "O 132 (GaZn3) 2.87 0.30 -0.12", "Zn 66 (4 O) 2.89 0.35 0.14", "O 135 (Ga3) 2.99 -0.26 -0.07", "O 107 (In3Ga) 3.08 0.07 -0.14", "In 14 (6 O) 3.08 -0.19 0.08", "O 108 (In2GaZn, was InGaZn) 3.15 0.43 0.10", "O 165 (InGaZn, was InGaZn2) 3.34 -0.19 -0.55", "Ga 28 (5 O) 3.37 -0.15 -0.22", "Zn 71 (4 O) 3.39 0.57 0.36", "O 150 (InGaZn2) 3.41 0.34 -0.12", "O 88 (In2Zn) 3.59 -0.61 -0.19", "In 1 (5 O, was 6 O) 3.65 0.29 -0.08", "In 20 (6 O, was 5 O) 3.89 0.41 -0.18", "Ga 30 (5 O) 3.91 -0.15 -0.07", "O 140 (InGaZn2) 3.99 -0.03 -0.42"]}, "initial-state_shifts_in_r²SCAN_of_the_cell's_95_O": {"mean_change_from_the_perfect_film_of_the_15_within_4_Å_eV": -0.07, "greatest_eV": {"here": 0.94, "at_the_same_sites_in_the_perfect_film": 0.87}, "number_over_+0.8_eV": {"here": 3, "at_the_same_sites_in_the_perfect_film": 1}}, "rough_addition_to_the_shifts_beside_the_defect_if_it_were_alone,_with_no_background_or_free_carriers,_as_a_point_charge_in_the_film's_calculated_static_permittivity_eV": -0.2, "mean_seconds_for_one_hole_on_16_vCPUs,_with_the_last_two_starting_from_r²SCAN's_orbitals": {"the start in PBEsol": 232, "r²SCAN": 396, "LAK": 452, "HSE06": 2415}, "run_times": ["r²SCAN ground state, with core levels and field gradients, in VASP, 2 runs (168 atoms): 422 to 471 s each on 16 vCPUs (AMD EPYC, Intel Xeon).", "single points with a core hole in r²SCAN, then LAK, then HSE06, in VASP, 4 runs (168 atoms): 3,136 to 3,697 s each on 16 vCPUs (AMD EPYC, Intel Xeon).", "LAK ground state, with core levels and field gradients, in VASP (168 atoms): 1,113 s on 16 vCPUs (Intel Xeon).", "HSE06 ground state, with core levels and field gradients, in VASP (168 atoms): 3,634 s on 16 vCPUs (Intel Xeon)."]}